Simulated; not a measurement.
{"film": "amorphous In–Ga–Zn oxide (In:Ga:Zn = 5:1:6)", "defect": "one added H", "method": "Plane-wave PAW DFT in VASP 6.6.1, with the potentials In_d, Ga_d_GW, Zn, O and H, at 450 eV, in a periodic amorphous cell of about 72 metal atoms, made self-consistent at the one k-point (¼, ¼, ¼). Each run begins with a rough one in PBEsol, which in a charged cell gives a BRMIX warning, as it starts from neutral atoms. Every run is a single point at a structure that r²SCAN relaxed in our DFT code, in a cell that a learned potential had quenched. A defect's structure is a minimum from a search about one site. It needn't be the lowest there, nor its charge the stable one. The cell has one defect for about 100 O, and a uniform background cancels any charge. Its O are matched to the perfect film's by the least movement, which also names any vacant site, and a distance from the defect is from the nearest of that site and its H. r²SCAN and LAK are meta-GGAs, and HSE06 is a screened hybrid. A quadrupole coupling, as NMR sees it, is C_Q = eQV_zz/h, where V_zz is the largest principal value in size of the electric field gradient at the nucleus, with the atoms at rest and no spin. η is that tensor's asymmetry, from 0 to 1, and near 1 the sign of C_Q means little. Q is 2.85783 for ²H, −25.58 for ¹⁷O, 772 for ¹¹⁵In, 107 for ⁷¹Ga and 122 for ⁶⁷Zn, in mb (Pyykkö, Mol. Phys. 116, 1328, 2018), the last good to 8%. The cores are frozen, so their polarisation is left out. The atoms described are any H, any hydroxyl's O, the nearest metal to any H on metal and, where electrons are trapped, the nearby metal or pair of metals whose spheres gain most s electrons in r²SCAN. Beside an H, those must also match the metals that hold the electrons in our DFT code. If that leaves no O or no metal, the most changed one is added, which is that within 4 Å whose 1s level the defect moves most, up or down. In, Ga and Zn count as bonded to O within 2.65, 2.35 and 2.5 Å, and to H within 2.45, 2.2 and 2.25, and H to O within 1.3.", "film's_making": "The film is modelled by 7 cubic, periodic and stoichiometric cells of 162 atoms, with no surface and no hydrogen of their own. A learned potential cooled each from a melt, at 10 K/ps from 1,900 to 700 K, at no pressure. 1 more of this film's cells was dropped for beginning to crystallise. r²SCAN relaxed the cells to zero pressure, though a cube keeps a shear stress of about 1 GPa, and aged them: it put a vacancy (neutral, and +2) or a proton at each O, or a hydride beside each metal atom, relaxed, undid that and relaxed again, and kept any form that was over 0.04 eV lower with no O–O or metal–metal bond. A wider search can still find lower ones. A sputtered or ALD film isn't made so, and its structure may differ.", "known_errors": "Against PySCF's r²SCAN with all electrons in 11 small molecules, the gradients at In, Ga and Zn were on average 10 to 12% too small with the usual potentials, and 2 to 4% with semicore ones, which free the next s and p shells. With either they were about 4% too small at O, and 3% too large at H. In four cells of amorphous InGaZnO₄, semicore potentials raised In's by 10%, Ga's by 9% and Zn's by 4%. No value here is corrected for that. In five defects' cells with the usual potentials, a cutoff of 600 eV or four k-points moved an element's in r²SCAN by under 1% on average. No larger cell was tried, and no second code has repeated a film.", "lab_check": "Against seven measured couplings of Zn, Ga and O in crystalline oxides and hydroxides, r²SCAN's median miss was 20%, which misses our bar of 15%, LAK's 20% and HSE06's 18%. r²SCAN's were 20 to 26% too small at three Ga, 43% at the one Zn, and up to 17% too large at three O. With semicore potentials, which we tried afterwards, its median miss was 18%. We found none at In or H, or in a film.", "series": "Quadrupole couplings: added H atoms in amorphous In–Ga–Zn oxide (In:Ga:Zn = 5:1:6)", "cell": {"name": "cell 2, site 145", "atoms_with_no_defect": "In30 Ga6 Zn36 O90", "side_Å": 12.76, "film's_density_g/cm³": 6.14}, "charge": "−1", "hydrogen_is": "a hydroxyl", "atoms_within_4_Å_of_the_defect_or_described_below,_by_their_numbers_in_this_cell,_xyz_in_Å": "H 162: 0.00 0.00 0.00; O 72: 0.26 -0.03 0.94; O 103: -0.54 0.66 -2.00; O 145: -2.18 -0.91 -0.08; Zn 39: 1.56 -1.54 0.98; O 150: 1.82 -1.47 -1.07; In 3: -1.81 -0.33 1.84; O 102: -1.94 1.71 0.84; In 17: 0.00 2.23 1.65; In 23: -2.48 0.95 -1.07; In 8: 0.11 -2.01 -2.32; Zn 46: 0.34 2.45 -1.83; O 74: 0.77 3.20 -0.04; Zn 38: 2.82 0.06 -1.84; O 139: 2.19 1.91 -2.08; Zn 66: 2.70 2.58 -0.33; O 85: 0.69 -3.33 1.62; O 79: 0.90 -0.66 3.63; O 119: -1.73 -2.40 2.65; Ga 33: -0.82 0.55 -3.85; O 93: 3.86 0.96 -0.20; In 22: 1.84 1.82 3.70", "about_this_form": ["Its H is bonded as at charge +1, and metals nearby trap the two further electrons. Except in Ga-rich films with no In, such forms nearly always lie over their site's form at +1 in HSE06, even with the Fermi level at the conduction edge.", "The film doesn't go back once this defect is undone, so its changes include a lasting rearrangement."], "nuclei": [{"nucleus": "²H of atom 162", "is": "a hydroxyl's H", "neighbours_(and_how_many_O_each_metal_has)": "nearest O at 0.975 and 2.18 Å; its O has Zn at 1.99 Å (4 O), In at 2.28 Å (6 O), In at 2.38 Å (4 O)", "C_Q_MHz": {"r²SCAN": 0.27, "LAK": 0.27, "HSE06": 0.272}, "η": {"r²SCAN": 0.06, "LAK": 0.06, "HSE06": 0.06}}, {"nucleus": "¹⁷O of atom 72", "is": "a hydroxyl's O", "neighbours_(and_how_many_O_each_metal_has)": "Zn at 1.99 Å (4 O), In at 2.28 Å (6 O), In at 2.38 Å (4 O); H at 0.975 Å", "from_the_defect_Å": 0.97, "in_the_perfect_film": "Zn at 1.95 Å (4 O), In at 2.13 Å (5 O), In at 2.14 Å (6 O)", "moved_from_there_Å": 0.84, "in_the_perfect_film_in_r²SCAN": {"C_Q_MHz": 4.72, "η": 0.71}, "C_Q_MHz": {"r²SCAN": -5.44, "LAK": -5.78, "HSE06": -5.44}, "η": {"r²SCAN": 0.57, "LAK": 0.49, "HSE06": 0.6}}, {"nucleus": "¹¹⁵In of atom 17", "is": "a metal with a share of the trapped electrons", "neighbours": "O at 2.09, 2.17, 2.19 and 2.38 Å; nearest metal In at 2.78 Å", "from_the_defect_Å": 2.77, "in_the_perfect_film": "O at 2.08, 2.13, 2.15, 2.16 and 2.18 Å; nearest metal Zn at 3.05 Å", "moved_from_there_Å": 0.17, "s_electrons_gained_in_r²SCAN": 0.11, "in_the_perfect_film_in_r²SCAN": {"C_Q_MHz": 173, "η": 0.08}, "C_Q_MHz": {"r²SCAN": -264, "LAK": -280, "HSE06": -281}, "η": {"r²SCAN": 0.44, "LAK": 0.41, "HSE06": 0.43}}, {"nucleus": "¹¹⁵In of atom 22", "is": "a metal with a share of the trapped electrons", "neighbours": "O at 2.11, 2.13, 2.16 and 2.65 Å; nearest metal In at 2.78 Å", "from_the_defect_Å": 4.52, "in_the_perfect_film": "O at 2.03, 2.03, 2.04 and 2.10 Å; nearest metal Zn at 2.97 Å", "moved_from_there_Å": 0.47, "s_electrons_gained_in_r²SCAN": 0.07, "in_the_perfect_film_in_r²SCAN": {"C_Q_MHz": -173, "η": 0.34}, "C_Q_MHz": {"r²SCAN": 251, "LAK": 254, "HSE06": 261}, "η": {"r²SCAN": 0.7, "LAK": 0.78, "HSE06": 0.72}}], "other_atoms_within_4_Å": {"columns": "the atom (and its neighbours), its distance from the defect in Å, C_Q in MHz in the perfect film in r²SCAN, the same here in r²SCAN, LAK and HSE06, and η here in r²SCAN", "rows": ["O 103 (InGaZn, was In2GaZn) 2.18 2.86 -2.01 -1.92 -2.09 0.37", "O 145 (In3) 2.36 -1.18 2.76 2.46 3.03 0.79", "Zn 39 (4 O) 2.40 26.2 -19.1 -19.4 -19.8 0.18", "O 150 (InZn3) 2.58 1.40 2.82 2.77 2.88 0.12", "In 3 (6 O) 2.61 95 -256 -256 -271 0.54", "O 102 (In4) 2.72 1.82 2.70 2.45 2.95 0.84", "In 23 (5 O) 2.86 210 256 253 270 0.46", "In 8 (5 O) 3.07 -217 -216 -212 -230 0.98", "Zn 46 (4 O) 3.08 -23.2 -14.0 -14.2 -14.6 0.22", "O 74 (InZn3) 3.29 2.81 -1.37 -1.32 -1.34 0.81", "Zn 38 (4 O) 3.37 23.1 21.8 22.4 22.1 0.68", "O 139 (Zn4) 3.57 -1.72 1.54 1.45 1.58 0.84", "Zn 66 (4 O, was 5 O) 3.75 17.1 22.8 23.1 23.1 0.59", "O 85 (In3Zn) 3.76 -1.68 2.79 2.61 2.91 0.43", "O 79 (In3Zn, was In2Zn2) 3.80 2.03 3.41 3.21 3.61 0.39", "O 119 (In4) 3.97 1.36 2.00 1.88 2.13 0.26", "Ga 33 (4 O) 3.98 -16.0 -14.1 -14.1 -14.5 0.58", "O 93 (InZn3) 3.99 -2.31 -1.58 -1.52 -1.68 0.77"]}, "run_times": ["r²SCAN ground state, with core levels and field gradients, in VASP, 2 runs (162 to 163 atoms): 453 to 599 s each on 16 vCPUs (AMD EPYC).", "LAK ground state, with core levels and field gradients, in VASP (163 atoms): 601 s on 16 vCPUs (AMD EPYC).", "HSE06 ground state, with core levels and field gradients, in VASP (163 atoms): 2,801 s on 16 vCPUs (AMD EPYC)."]}